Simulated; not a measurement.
{"formula": "Ga2TeS2", "space_group": "I4_1md", "property": "surface energy and band edges", "of": {"face": "(1 1 0)", "termination": "Ga, with half a plane of S at 0.18 Å and Te at 1.39 Å beneath it as cut"}, "method": {"name": "r²SCAN+rVV10 on a slab, with HSE06 for the band edges that are marked so", "program": "dft", "known_error": "In our tests on ten faces, ionisation energies were on average 0.4 eV off in HSE06 and 0.8 in r²SCAN, and up to 1.1 and 1.7 too low (MgO), and seven faces' affinities 0.3 and 0.4 eV off on average, and up to 0.9 and 1.2; the surface energy is untested."}, "notes": ["The cut isn't flat, but goes round some atoms.", "The cut breaks 7.9 Ga–S (2.34 Å) bonds per nm², for the two new faces together.", "The slab is bare and stoichiometric. A learned potential (PET-OMat) chose its cut and starting positions, from which r²SCAN+rVV10 relaxed it, with its middle held. A reconstruction may have been missed.", "The remaining notes are on the crystal's structure and ground state.", "The gap in r²SCAN+rVV10 is typically 20 to 30% too narrow, by our tests.", "With spin–orbit coupling a gap in r²SCAN+rVV10 is usually too narrow, so it needn't be nearer the real one than the gap without."], "caution": "Some of these results are doubtful; see the notes after them.", "values": {"surface_energy_J_per_m2": 0.66, "ionisation_energy_eV": 5.82, "electron_affinity_eV": 3.38, "ionisation_energy_hse06_eV": 6.09, "electron_affinity_hse06_eV": 3.07, "gap_at_face_eV": 2.44, "tensile_surface_stress_averaged_over_directions_N_per_m": -0.2, "outer_atoms_move_out_from_slab_middle_A": {"Ga": -0.53}}, "structure": {"cell": {"a": 7.079, "c": 10.117}, "sites": [["Ga", "8b", 0, 0.2222, 0], ["Te", "4a", 0, 0, 0.5883], ["S", "8b", 0, 0.2579, 0.2248]], "relaxed_in": "r²SCAN+rVV10", "starting_structure": "a calculated one from the Materials Project", "slab": {"atoms": 40, "thickness_A": 20.0, "surface_cell": {"a": 7.12, "b": 7.12, "gamma": 90.6}}}, "ground_state": {"method": "r²SCAN+rVV10", "program": "dft", "energy_above_hull_meV_per_atom": 0, "magnetic_order": "none"}, "notes_on_the_results": {"notes": ["Relaxing forms new Ga–S bonds of 2.35 Å in place of severed ones.", "It moves Ga atoms by up to 1.4 Å, so the values are of a face that has rearranged, and may no longer end as it was cut.", "The values leave out spin–orbit coupling, which takes the crystal's gap from 2.44 to 2.32 eV, and can move both band edges."]}, "run_times": {"this_property": ["The learned potential PET-OMat, first guess at the structure, which DFT may not use (10 atoms): 11 s on 4 vCPUs (Intel Xeon).", "The learned potential PET-OMat, screening and relaxations of candidate slabs, 3 runs (at most 128 atoms): from 80 s (1 face) to 9.0 min (12 faces) on 16 vCPUs (AMD EPYC), summing to 12 min.", "r²SCAN+rVV10 single point, 11 runs: from 9 s (10 atoms, 45 k-points) to 3.7 min (80 atoms, 6 k-points, cell with vacuum) on 4 vCPUs, summing to 12 min.", "r²SCAN+rVV10 single point, 13 runs: from 17 s (40 atoms, 9 k-points, cell with vacuum) to 7.8 min (80 atoms, 40 k-points, cell with vacuum) on 16 vCPUs, summing to 27 min.", "r²SCAN+rVV10 single point (60 atoms, 40 k-points, cell with vacuum): 9 s on one H100 GPU.", "r²SCAN+rVV10 relaxation in a fixed cell, 6 runs (cell with vacuum): from 79 s (30 atoms, 9 k-points, 8 steps) to 6.1 min (80 atoms, 18 k-points, 8 steps) on 16 vCPUs (AMD EPYC), summing to 15 min.", "r²SCAN+rVV10 relaxation in a fixed cell (30 atoms, 9 k-points, cell with vacuum, 7 steps): 4 s on one H100 GPU.", "r²SCAN+rVV10 relaxation in a fixed cell (40 atoms, 9 k-points, cell with vacuum, 6 steps): 2.8 min on 4 vCPUs (Intel Xeon 6975P-C).", "r²SCAN+rVV10 single point with band energies, 3 runs (cell with vacuum): from 69 s (40 atoms, 9 k-points, bands at 20 k-points) to 9.1 min (80 atoms, 40 k-points, bands at 17 k-points) on 16 vCPUs (AMD EPYC), summing to 12 min.", "r²SCAN+rVV10 single point with band energies, 2 runs (10 atoms, bands at 1 k-point): 5 s (3×3×3 k-mesh) and 9 s (75 k-points) on 4 vCPUs (AMD EPYC).", "HSE06 single point with band energies (10 atoms, 75 k-points, bands at 2 k-points): 23 s on 16 vCPUs (AMD EPYC).", "HSE06 single point (60 atoms, 6 k-points, cell with vacuum): 60 min on 32 vCPUs (AMD EPYC).", "HSE06 single point, 2 runs (30 atoms, cell with vacuum): 6.1 min (4 k-points) and 9.0 min (9 k-points) on 16 vCPUs (AMD EPYC).", "Together these used 55 vCPU-hours and 13 s of an H100.", "These runs were for 5 cuts of its faces together."]}}